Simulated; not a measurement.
{"material": "amorphous Ge₃₀Te₅₄Se₁₆", "family": "infrared chalcogenide glasses", "design": {"base": "Te", "second": "Ge", "second_percent": 30, "third": "Se", "third_percent": 16, "fourth": null, "fourth_percent": 0}, "nominal_atomic_percent": {"Ge": 30.0, "Se": 16.0, "Te": 54.0}, "method": "One cell of this glass, which learned potentials quenched from the melt and DFT then relaxed. One cell's values scatter about the glass's. The melts were cooled under a load, which was chosen to bring six trial glasses near their measured densities. So fast a quench leaves more disorder than a real glass has, and the composition may really crystallise or unmix. VASP then calculated the cells in r²SCAN+rVV10 at one k-point, without spin. A cell counts as relaxed if no force is over 0.15 eV/Å. A learned potential proposes how the ions follow a strain or a field, and directions in which it slides are pinned. That can leave one cell's modulus a fifth too high. The moduli are Voigt's averages, an upper bound. Neighbours are counted within 0.4 Å of the sum of their covalent radii but not across four-membered rings, and their means are over the atoms. The mean bond length averages each kind of bond's median. The formation energy is from the elements' crystals and molecules, whose runs had their own cutoff and k-meshes, with no correction. The electrons' responses are plain r²SCAN's. The spectrum is of independent electrons on a finer mesh, with the empty bands raised by HSE06's shift. Tauc's line is fitted where α is 100,000 to 400,000 per cm. The index is at 1550 nm, from that spectrum alone. The index leaves out the defects' absorption, below the Tauc gap or under 0.25 eV in r²SCAN. A nearly gapless cell's index can be a fifth from the others'.", "check_against_measurements": {"summary": "Against measurements on chalcogenide films and glasses, this method's mean error, and its root-mean-square error in a change, were: density 3% low and 4% (32 cases, and 1 with no value); Young's modulus 14% low and 20% (32 cases); index 7% high and 11% (18 cases); dielectric constant κ 4% high and 24% (8 cases, and 2 with no value); Tauc gap 22% low and 29% (27 cases). Over amorphous materials of all sorts, they were 1% high and 2% for 50 bond lengths, and 1% high and 13% for 53 coordination numbers. Between like materials the Tauc gap did no better than predicting no change. There were too few cases to judge dielectric constant κ. No formation energy or thermal conductivity was compared.", "properties": {"density": {"bar": "met", "least_change_taken_as_resolved": "10%"}, "Young's modulus": {"bar": "missed, with an error in a change of 20%, against a bar of 13% and 44% for predicting no change", "least_change_taken_as_resolved": "22%"}, "refractive index": {"bar": "missed, with an error in a change of 11%, against a bar of 3.5% and 22% for predicting no change", "least_change_taken_as_resolved": "13%"}, "mean bond length": {"bar": "missed, with an error in a change of 2.7% among films, against a bar of 2% and 22% for predicting no change", "least_change_taken_as_resolved": "4%"}, "mean coordination number": {"bar": "missed, with an error in a change of 13% (15% among films), against a bar of 10% and 69% for predicting no change", "least_change_taken_as_resolved": "17%"}}, "failed": {"Tauc gap, between like materials": "an error in a change of 29%, against a bar of 9% and 24% for predicting no change"}}, "atoms_in_the_cell": {"Ge": 30, "Se": 16, "Te": 54}, "density_g_per_cm3": 5.099, "youngs_modulus_gpa": 17.991, "mean_coordination": 2.6, "mean_bond_length_angstrom": 2.594, "formation_energy_ev_per_atom": 0.001, "refractive_index": 3.939, "tauc_gap_ev": 0.643, "bulk_modulus_gpa": 14.147, "shear_modulus_gpa": 6.984, "hse06_gap_between_levels_at_gamma_ev": 0.969, "failures": ["It gave no response to a field. Its ε∞ was very uneven or far too large, as a level in the gap can make it, and is left out."], "structure_from_the_learned_potential": {"cubic_cell_side_angstrom": 14.857, "positions_angstrom": {"Ge": [[0.692, 13.587, 7.251], [8.274, 12.177, 12.916], [12.561, 14.648, 4.569], [3.622, 14.813, 9.574], [12.168, 1.319, 8.415], [8.534, 3.405, 4.071], [14.465, 13.946, 12.541], [6.31, 0.779, 3.061], [1.27, 2.538, 12.096], [3.919, 1.972, 5.972], [8.494, 9.379, 8.096], [11.435, 6.217, 10.395], [9.876, 1.842, 2.732], [5.704, 3.578, 6.807], [11.22, 14.511, 11.184], [2.175, 11.125, 9.033], [7.789, 0.475, 14.488], [6.311, 6.389, 9.336], [10.036, 11.316, 5.555], [13.748, 7.844, 2.284], [4.321, 10.62, 2.077], [7.67, 4.944, 14.161], [8.365, 8.585, 11.616], [14.679, 10.18, 8.875], [4.579, 3.178, 0.903], [6.137, 14.635, 11.373], [0.258, 5.616, 11.688], [0.806, 10.476, 5.371], [6.684, 10.089, 4.363], [0.969, 10.542, 1.047]], "Se": [[6.849, 6.747, 11.671], [7.939, 1.053, 12.183], [13.93, 11.544, 6.893], [1.067, 8.574, 7.06], [10.4, 1.601, 10.008], [5.93, 12.58, 12.548], [9.043, 13.344, 14.833], [6.332, 3.173, 3.128], [4.115, 1.05, 11.649], [0.116, 0.676, 10.748], [7.383, 10.112, 10.089], [13.882, 3.621, 12.206], [10.634, 8.409, 10.887], [1.223, 8.378, 2.085], [2.538, 12.939, 10.548], [5.692, 3.657, 13.601]], "Te": [[4.11, 5.997, 1.403], [13.832, 7.177, 6.185], [6.457, 11.983, 2.619], [9.664, 12.464, 10.735], [9.232, 5.84, 3.597], [13.391, 11.295, 0.834], [10.958, 10.195, 7.725], [1.964, 3.257, 14.702], [11.558, 12.357, 3.725], [0.845, 1.026, 1.1], [6.795, 6.588, 1.318], [4.428, 9.697, 14.503], [10.538, 4.446, 12.084], [11.564, 5.153, 5.034], [2.553, 5.526, 5.525], [14.04, 11.551, 11.599], [13.59, 5.264, 2.807], [2.233, 1.428, 7.917], [12.458, 8.737, 0.184], [1.018, 7.162, 13.597], [6.072, 14.443, 8.78], [13.42, 3.616, 8.209], [5.314, 5.87, 5.582], [4.487, 8.78, 3.957], [8.282, 6.804, 7.656], [8.665, 14.517, 3.309], [9.213, 2.573, 0.294], [4.333, 7.761, 8.252], [2.407, 3.146, 4.194], [6.483, 10.788, 6.923], [8.144, 2.719, 6.535], [11.04, 5.715, 14.471], [0.258, 14.624, 4.806], [13.501, 4.367, 0.102], [9.133, 9.263, 4.176], [1.532, 13.771, 14.294], [8.21, 12.925, 6.511], [5.794, 3.826, 9.406], [1.977, 10.611, 13.452], [2.928, 11.969, 6.649], [13.134, 13.89, 9.398], [3.606, 9.403, 10.389], [13.85, 7.097, 10.012], [2.359, 4.533, 10.613], [8.417, 9.756, 13.921], [12.88, 9.068, 4.429], [12.279, 0.136, 13.511], [2.322, 12.189, 2.526], [5.388, 0.138, 0.659], [10.797, 0.611, 6.3], [12.416, 1.45, 2.541], [3.468, 5.801, 13.427], [10.904, 4.863, 8.152], [4.74, 14.603, 4.876]]}}, "structure_relaxed_by_dft": {"cubic_cell_side_angstrom": 14.985, "positions_angstrom": {"Ge": [[0.615, 13.636, 7.167], [8.405, 12.385, 12.989], [12.698, 14.747, 4.607], [3.715, 14.835, 9.608], [13.008, 1.316, 8.493], [8.529, 3.371, 4.233], [14.666, 14.294, 12.948], [6.4, 0.753, 3.057], [0.711, 2.681, 12.206], [4.03, 2.039, 6.048], [8.475, 9.653, 8.218], [11.422, 6.627, 10.612], [9.998, 1.954, 2.838], [5.89, 3.585, 6.909], [11.529, 14.67, 11.228], [1.987, 11.201, 9.075], [7.951, 0.512, 14.617], [6.293, 6.6, 9.368], [10.071, 11.486, 5.353], [14.084, 7.731, 2.371], [4.467, 10.562, 1.944], [7.635, 4.742, 14.041], [8.328, 8.885, 11.608], [14.572, 10.289, 8.684], [4.534, 3.031, 0.89], [6.215, 14.829, 11.508], [14.939, 5.736, 11.762], [0.665, 10.476, 5.277], [6.799, 10.057, 4.265], [1.046, 10.51, 0.936]], "Se": [[6.862, 6.989, 11.697], [8.064, 1.092, 12.289], [13.922, 11.687, 6.676], [0.848, 8.679, 7.117], [11.051, 1.643, 9.981], [6.047, 12.776, 12.711], [9.222, 13.493, 14.919], [6.39, 3.14, 3.107], [4.125, 0.989, 11.698], [0.347, 0.647, 11.005], [7.248, 10.418, 10.139], [13.544, 3.841, 12.421], [10.539, 8.882, 10.711], [1.364, 8.412, 2.017], [2.714, 12.918, 10.603], [5.623, 3.391, 13.698]], "Te": [[4.132, 5.908, 1.054], [13.735, 7.195, 6.297], [6.457, 12.074, 2.655], [9.751, 12.776, 10.799], [9.046, 5.891, 4.129], [13.572, 11.117, 0.567], [10.878, 10.518, 7.646], [1.944, 3.115, 14.714], [11.715, 12.472, 3.606], [0.858, 1.102, 1.352], [6.813, 6.501, 0.971], [4.541, 9.587, 14.496], [10.668, 5.368, 12.836], [11.42, 5.043, 5.413], [2.769, 5.563, 6.031], [13.985, 11.914, 12.067], [14.378, 5.236, 3.07], [2.31, 1.242, 7.898], [12.575, 8.391, 0.348], [1.116, 7.115, 13.593], [6.222, 14.532, 8.924], [13.449, 4.005, 8.099], [5.491, 5.822, 5.565], [4.698, 8.636, 3.736], [8.316, 7.087, 7.779], [8.818, 14.677, 3.243], [9.366, 2.633, 0.338], [4.348, 7.973, 8.172], [2.388, 3.327, 4.463], [6.518, 10.88, 6.799], [8.258, 2.498, 6.668], [11.329, 5.465, 0.647], [0.313, 14.675, 4.685], [13.921, 4.388, 0.448], [9.289, 9.346, 4.005], [1.511, 13.902, 14.757], [8.067, 13.074, 5.98], [5.765, 4.047, 9.498], [2.247, 10.809, 13.591], [2.806, 11.97, 6.664], [13.387, 13.403, 9.778], [3.082, 9.107, 10.358], [13.844, 7.594, 10.367], [1.883, 4.401, 10.561], [8.529, 9.958, 13.951], [12.991, 9.017, 4.37], [12.401, 0.327, 13.666], [2.461, 12.111, 2.453], [5.518, 0.03, 0.653], [11.247, 0.403, 6.638], [12.541, 1.523, 2.638], [3.44, 5.566, 13.224], [10.91, 5.15, 8.31], [4.752, 14.79, 4.865]]}}, "run_times": ["melt and quench on a learned NEP in LAMMPS, and an anneal on PET-MAD-S 1.6, 6 runs (100 atoms): 941 to 1,398 s each on 4 vCPUs (AMD EPYC).", "r²SCAN+rVV10 relaxation in VASP, 6 runs (100 atoms): 719 to 1,216 s each on 16 vCPUs (AMD EPYC, Intel Xeon).", "r²SCAN response to a field in VASP, 4 runs (100 atoms): 2,917 to 4,299 s each on 16 vCPUs (AMD EPYC).", "r²SCAN+rVV10 force constants in VASP, 4 runs (100 atoms): 693 to 1,185 s each on 16 vCPUs (AMD EPYC).", "r²SCAN+rVV10 elastic constants in VASP, 6 runs (100 atoms): 857 to 1,564 s each on 16 vCPUs (AMD EPYC, Intel Xeon).", "HSE06 levels in VASP, 4 runs (100 atoms): 224 to 320 s each on 16 vCPUs (AMD EPYC, Intel Xeon).", "r²SCAN optical spectrum in VASP, 4 runs (100 atoms): 644 to 1,054 s each on 16 vCPUs (AMD EPYC)."]}